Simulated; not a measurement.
{"formula": "VO2", "space_group": "Pnma", "property": "magnetic moments under pressure", "method": {"name": "r²SCAN+U (U = 1 eV on V), from cells of slightly less and more volume with the shape and atoms relaxed, at 0 K", "program": "dft", "known_error": "In our tests of r²SCAN on three strongly magnetic metals, the net moment's fall with pressure was within 12% of the measured one in two of them, but three times too small in YFe₂, and in 29 crystals whose d ln m/d ln V was 1 or more, another meta-GGA found no magnetic order in half, and typically differed by a factor of two in the rest."}, "notes": ["The remaining notes are on the crystal's structure and ground state.", "A real form can lie above another if it is made at high pressure or temperature. DFT can also misrank two forms, as r²SCAN puts rutile above anatase, and hcp Co above bcc.", "r²SCAN+U can choose the wrong magnetic order, or give one to a crystal that really has none.", "A U can give moments to a compound with one d electron that really has none, as it does the metal SrVO₃, and VO₂, whose ions really pair."], "caution": "Some of these results are doubtful; see the notes after them.", "values": {"log_moment_slope_with_log_volume": 0.16, "hydrostatic_bulk_modulus_GPa": 89.8}, "measured": ["Measured on VO2 (monoclinic M1, P21/c): bulk modulus 213 GPa (300 K, high-pressure powder XRD).", "Measured on VO2 (monoclinic M1, P21/c): bulk modulus 194 GPa (single crystal, 300 K, single-crystal XRD equation of state)."], "structure": {"cell": {"a": 9.379, "b": 2.85, "c": 4.795}, "sites": [["V", "4c", 0.1368, 0.25, 0.0767], ["O", "4c", 0.2691, 0.25, 0.3664], ["O", "4c", 0.4735, 0.25, 0.7109]], "relaxed_in": "r²SCAN+U (U = 1 eV on V)", "starting_structure": "a measured one from the Crystallography Open Database"}, "ground_state": {"method": "r²SCAN+U", "program": "dft", "energy_above_hull_meV_per_atom": 81, "magnetic_order": "ferromagnetic"}, "notes_on_the_results": {"notes": ["With 2% less and more volume (steps of 0.02 in ln V), and the shape and atoms relaxed, in the same magnetic order, the pressure changes by +1.74 and −1.85 GPa, which is a bulk modulus of 89.8 GPa. Each 1% of volume changes a by 0.46%, b by 0.15% and c by 0.38%.", "The integral of the spin density's size, which is 0.44 μB per atom, changes by −0.24% when squeezed and by +0.39% when stretched, so d ln m/d ln V is 0.16. The net moment doesn't change.", "Its elastic constants didn't settle whether the structure is mechanically stable, and these results are for it with its symmetry kept.", "The remaining notes are on the crystal's structure and ground state.", "Started from a learned potential's guess instead, DFT relaxes the crystal into another form, with space group Pnma and 10.74 Å³ per atom, which is 27 meV per atom lower.", "The crystal lies 81 meV per atom above another structure of this formula, one from our own calculations in space group P2_1/c.", "Another structure of this formula, a measured one (COD 3000344) in space group P2_1/c, lies 72 meV per atom below the crystal.", "The crystal comes out as a metal with its U, which suits insulators: a U favours moments, and an order of charges or orbitals that would open a gap can be missed."]}, "run_times": {"this_property": ["r²SCAN+U relaxation in a fixed cell, 8 runs (12 atoms, 704 k-points, spin-polarised): from 19 s (3 steps) to 52 s (6 steps) on 16 vCPUs, summing to 4.0 min."]}}